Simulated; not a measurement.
{"formula": "CuTi6N4", "space_group": "Cmcm", "property": "optical response and colour of a metal", "method": {"name": "r²SCAN", "program": "dft", "known_error": "In our tests on 21 metals, its reflectance near 633 nm missed the measured one by 4 percentage points in the median, but by 19 to 28 in copper, TiN and AuAl₂, and in an earlier test by 38 in VN."}, "notes": ["The spectrum is that of independent particles, without local fields or spin–orbit coupling. The free electrons' damping isn't calculated, but taken as 0.1 eV. The transitions between bands are smeared by 0.1 eV, and their lifetimes, which would smooth peaks and dips, are left out.", "A reflectance is a flat surface's at normal incidence, and the colour is that of its mirror reflection in daylight. They and ε are means over polarisations. The film is free-standing and has that mean ε, and the sunlight is AM1.5G. The sphere is far smaller than the wavelength, and a value for a range is a mean over photon energy.", "The lowest plasmon is taken as the first energy at which ε₁ rises through zero with an ε₂ under 2, or under 5 if that zero is sharp. The strongest peak of energy loss can lie far higher. Over 8 eV ε₁ often grazes zero, so the plasmon can be many eV wide, and another zero could have counted. Its energy hasn't been tested against measurement."], "structure": {"cell": {"a": 3.043, "b": 10.146, "c": 15.778}, "sites": [["Cu", "4c", 0, 0.1592, 0.25], ["Ti", "4a", 0, 0, 0], ["Ti", "4c", 0, 0.8527, 0.25], ["Ti", "8f", 0, 0.2774, 0.0792], ["Ti", "8f", 0, 0.4636, 0.6499], ["N", "8f", 0, 0.0924, 0.6216], ["N", "8f", 0, 0.3624, 0.5398]], "relaxed_in": "r²SCAN", "starting_structure": "a calculated one from the Alexandria database"}, "values": {"unscreened_plasma_energy_of_free_electrons_eV": 2.7, "least_unscreened_plasma_energy_over_polarisations_eV": 2.39, "polarisation_of_plasmon_and_onset": "along a", "lowest_plasmon_eV": 13.96, "interband_onset_eV": null, "reflectance_percent": {"450 nm": 49, "550 nm": 50, "633 nm": 55, "650 nm": 56}, "permittivity_at_633_nm": {"ε1": -3.3, "ε2": 18}, "interband_ε2": {"0.5 eV": 83, "0.75 eV": 49, "1 eV": 35, "1.25 eV": 27, "1.5 eV": 26, "2 eV": 17, "3 eV": 11, "5 eV": 6.8}, "plasmonic_quality_−ε1/ε2_at_633_nm": 0.19, "colour_CIELAB": {"L*": 77, "a*": 3, "b*": 3, "C*": 4}, "sunlight_absorbed_by_an_opaque_piece_percent": 42, "daylight_through_a_10_nm_film_percent": 28, "width_of_hyperbolic_range_eV": 0.0, "absorption_of_a_small_sphere_in_water_um2_per_um3": {"400 to 700 nm": 18, "700 to 1350 nm": 5.3}, "mean_interband_ε2_from_800_to_2500_nm": 40}, "ground_state": {"method": "r²SCAN", "program": "dft", "energy_above_hull_meV_per_atom": 7, "magnetic_order": "none"}, "notes_on_the_results": {"notes": ["The free electrons' plasma energy is 2.70 eV (3.1 along a, 2.6 along b and 2.4 along c). The plasmon is given for light polarised along a, where the crystal conducts best. That polarisation's ε₁ first rises through zero at 2.96 eV, but with an ε₂ of 9.8 that is too damped to count as a plasmon. The lowest zero that is sharp, or has little loss, is the plasmon at 13.96 eV.", "Up to 8 eV, the mean ε₂ of the transitions between bands has a local peak of 8.7 at 5.8 eV. For light polarised along a, the ε₂ of the transitions between bands is already over 1 at 0.3 eV, the lowest energy that is looked at, so no onset is given. A clear window, in which it stays under 1 just above the plasmon, is looked for only where the plasmon lies under 5 eV.", "At 633 nm, depending on the polarisation, it reflects 55% along a, 54% along b and 57% along c, a contrast of 3 points.", "Between 0.5 and 5 eV, a small sphere of it in water absorbs with its most prominent peak at 3.92 eV, where its cross-section for each volume is 46 μm² per μm³ and ε is −0.50 + 6.5i for the polarisation that absorbs most. The sphere's plasmon needs ε₁ near −3.5 and a small ε₂.", "From 2.96 eV to 3.98 eV, ε₁ is negative for one polarisation and positive for another, and that is the widest of several such stretches. But to count as hyperbolic it has to be larger in size than ε₂ in both, and no such range is 0.05 eV wide. Within that stretch it comes nearest at 3.48 eV, where ε is 1.5 + 9.1i along a, −0.02 + 8.3i along b and −2.3 + 7.6i along c."]}, "run_times": {"this_property": ["r²SCAN single point with independent-particle optics (22 atoms, 300 k-points, 253 bands, k·p interpolation between the k-points): 2.3 min on 16 vCPUs (AMD EPYC)."]}}